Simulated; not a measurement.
{"material": "P6/mmm LaZn₅(10-10) on P2₁/c Co₂Al₉(101)", "family": "joints between two conductors", "design": {"substrate": "Co2Al9", "film": "LaZn5", "fit": 1}, "method": "One abrupt interface between two stoichiometric slabs in vacuum, at 0 K, with the film strained to the substrate. Indices are on the axes of each space group's standard setting. Each crystal was relaxed beforehand in r²SCAN+rVV10 in VASP. The learned potential PET-MAD ranked its faces and endings, and with D3 chose the arrangement, and but for magnetic metals and some other magnets set the film's thinning and inner displacements and each slab's far face, which DFT holds as they are. r²SCAN+rVV10 in our DFT code (PAW, 480 eV, dipole correction) relaxed up to 6 Å on each side of the interface, and the same atoms of each slab alone, for up to three pairs of endings. The values are those of the pair with the highest work of separation less the cost of its two cuts, which is the potential's less what the bare slabs gain in DFT. That pair's bare substrate is then looked up in a table, made once beforehand, of the slabs that this library's calculations relaxed for the same cut of that face. The lowest in the same cell and on the same k-mesh is taken, unless one on another mesh, or in a smaller cell that tiles this one, is clearly lower. Any with more paired anions is passed over. The table's slab is run as it stands, in this cell and on this k-mesh, and here it's 0.28 J/m² lower than the search's own. So the work of separation, the substrate's bare levels and the contact potential are that slab's. The bare film is the search's own, and may not be its lowest.", "check_against_measurements": {"summary": "The works were compared with published values for 30 pairs. The 6 pairs of solid elements, whose values rest on estimated surface energies, were 0.27 J/m² off (root mean square), but the 24 of a metal on a carbide, nitride or boride, mostly measured as liquid drops and then raised by 28% (the median by which the solid metals' calculated surface energies exceed their liquids' measured surface tensions), were 1.3 J/m² too high on average, and their differences hardly beat predicting none (1.15 against 1.26 J/m²). The work functions of 41 faces, nearly all of elements, were 0.31 eV off, and 0.11 eV too low on average. Works between other compounds, and the distance, are unchecked. About a fifth of the library was added after this comparison: most of its magnets, ordered alloys and semimetals, every crystal of over 24 atoms, and those with Pr, Nd or a noble gas.", "properties": {"work of separation": {"bar": "missed, with an error in a change of 1.18 J/m², against a bar of 0.45 and 1.44 for predicting no change", "least_change_taken_as_resolved": "1.45 J/m²"}, "contact potential": {"bar": "missed, with an error in a change of 0.41 eV, against a bar of 0.30 and 0.82 for predicting no change", "least_change_taken_as_resolved": "0.45 eV"}}}, "warnings": ["Nothing tests how far the two crystals would react in time, or whether this interface could be grown. Other faces, endings or oxygen contents can give very different values."], "caution": "Some of these results are doubtful; see the notes after them.", "substrate": {"formula": "Co2Al9", "space_group": "P2_1/c", "lattice_lengths_A": [6.127, 6.216, 8.448], "face": "(101)", "cells_in_the_ending": 1, "outer_planes_before_relaxing": "Co, Al at 0.5 Å, CoAl at 1.0 Å, Al₂ at 1.3 Å", "on_the_relaxed_bare_face": "each element's outermost atom lies at a depth of 0.0 Å for Al and 0.0 Å for Co", "bare_work_function_eV": 4.34}, "film": {"formula": "LaZn5", "space_group": "P6/mmm", "lattice_lengths_A": [5.41, 5.41, 4.183], "face": "(10-10)", "cells_in_the_ending": 1, "outer_planes_before_relaxing": "Zn, LaZn at 1.6 Å", "on_the_relaxed_bare_face": "each element's outermost atom lies at a depth of 0.0 Å for Zn and 1.9 Å for La", "note": "The lattice lengths are the unstrained crystal's, and the bare levels the strained film's.", "bare_work_function_eV": 3.95}, "fit": "6 cells of LaZn₅(10-10) on 2 of Co₂Al₉(101), with [1-210] along [10-1], in 135.2 Å² and 218 atoms; the film is strained by +0.5% and −0.9% in the plane and +0.3% along its normal", "values": {"work_of_separation_J_per_m2": 2.5, "shortest_distance_across_A": 2.4, "contact_potential_eV": -0.4}, "standard_errors": {}, "definitions": {"work_of_separation_J_per_m2": "The energy to part the interface into two relaxed slabs, with the film still strained.", "shortest_distance_across_A": "The shortest distance between an atom of the substrate and one of the film.", "contact_potential_eV": "The film's work function less the substrate's, on the bare faces that join."}, "search": ["the learned potential PET-MAD, with D3's dispersion, relaxed 72 placings of 9 pairs of endings, and has a work of separation of 3.08 J/m² for this one, against its own bare slabs", "Co₂Al₉ ends, before relaxing and in one cell of its face, in Co, Al at 0.5 Å, CoAl at 1.0 Å, Al₂ at 1.3 Å", "LaZn₅ ends, before relaxing and in one cell of its face, in Zn, LaZn at 1.6 Å"], "other_endings": ["with LaZn₅ ending in Zn, Zn₂ at 0.8 Å, Zn at 1.6 Å, the search's own cells rank 0.15 J/m² behind in the same DFT, and that pair was taken no further", "with Co₂Al₉ ending in CoAl, Al₂ at 0.4 Å, Al₂ at 0.7 Å, Al₂ at 1.1 Å, the search's own cells rank 0.31 J/m² behind in the same DFT, and that pair was taken no further"], "bonding": "shortest distance across 2.40 Å (Zn–Co, the film's atom first); contacts within 1.17 times their covalent radii and 0.7 Å of both atoms' shortest: Zn–Co 8.1 per nm² at 2.40–2.84 Å, Zn–Al 19.2 per nm² at 2.46–2.83 Å, La–Co 3.0 per nm² at 2.49–3.09 Å, La–Al 5.9 per nm² at 3.05–3.58 Å", "structure": {"cell_A": [[0.0, 10.874, 0.0], [-12.431, 0.0, 0.0], [0.0, 0.0, 38.4]], "symbols": "Al Al Al Al Al Al Al Al Co Al Co Al Al Al Al Al Al Al Al Co Al Co Al Al Al Al Al Al Al Al Co Al Co Al Al Al Al Al Al Al Al Co Al Co Al Al Al Al Al Al Al Al Co Al Co Al Al Al Al Al Al Al Al Co Al Co Al Al Al Al Al Al Al Al Co Al Co Al Al Al Al Al Al Al Al Co Al Co Al Al Al Al Al Al Al Al Co Al Co Al Al Al Al Al Al Al Al Co Al Co Zn Zn Zn La Zn Zn Zn Zn Zn La Zn Zn Zn Zn Zn La Zn Zn Zn Zn Zn La Zn Zn Zn Zn Zn La Zn Zn Zn Zn Zn La Zn Zn Zn Zn Zn La Zn Zn Zn Zn Zn La Zn Zn Zn Zn Zn La Zn Zn Zn Zn Zn La Zn Zn Zn Zn Zn La Zn Zn Zn Zn Zn La Zn Zn Zn Zn Zn La Zn Zn Zn Zn Zn La Zn Zn Zn Zn Zn La Zn Zn Zn Zn Zn La Zn Zn Zn Zn Zn La Zn Zn Zn Zn Zn La Zn Zn", "substrate_atoms": 110, "positions_from_the_learned_potential_A": [[-1.37, 1.32, 6.89], [-0.07, 9.79, 7.19], [-2.22, 4.66, 7.32], [-3.75, 2.51, 7.5], [-0.73, 7.22, 7.58], [-4.76, 5.44, 7.89], [-3.48, 10.71, 7.8], [-4.21, 8.11, 8.03], [-5.54, 0.98, 8.12], [-6.24, 3.16, 8.43], [-0.69, 5.3, 9.02], [-1.89, 9.02, 9.21], [-2.8, 6.37, 9.53], [-1.29, 0.93, 9.56], [-5.5, 9.98, 9.81], [-2.39, 3.61, 9.87], [-4.48, 1.84, 10.14], [-5.94, 7.28, 10.19], [-5.03, 4.6, 10.48], [-3.82, 8.32, 10.52], [-3.12, 10.5, 11.05], [-2.38, 1.8, 11.49], [-1.18, 5.45, 11.52], [-0.24, 2.81, 11.86], [-1.8, 8.25, 11.87], [-3.81, 6.46, 12.14], [-0.71, 0.15, 12.21], [-4.9, 9.22, 12.5], [-3.34, 3.78, 12.54], [-4.28, 1.16, 12.83], [-5.49, 4.81, 12.87], [-6.23, 6.97, 13.37], [-0.73, 9.19, 13.84], [-1.89, 1.97, 13.9], [-2.85, 10.23, 14.27], [-1.27, 4.73, 14.21], [-5.52, 2.98, 14.36], [-2.41, 7.56, 14.54], [-4.37, 5.76, 14.8], [-5.89, 0.25, 14.77], [-4.92, 8.57, 15.14], [-3.86, 1.34, 15.31], [-3.19, 3.55, 15.6], [-2.36, 5.72, 16.11], [-1.23, 9.27, 16.41], [-0.18, 6.66, 16.2], [-1.71, 1.14, 16.48], [-3.95, 10.43, 17.01], [-0.89, 4.01, 16.95], [-5.44, 2.28, 16.88], [-3.42, 7.65, 17.33], [-3.6, 4.93, 17.89], [-5.55, 8.72, 17.49], [-7.18, 10.47, 18.29], [-0.88, 1.84, 18.61], [-7.58, 1.32, 6.89], [-6.28, 9.79, 7.19], [-8.44, 4.66, 7.32], [-9.96, 2.51, 7.5], [-6.95, 7.22, 7.58], [-10.98, 5.44, 7.89], [-9.7, 10.71, 7.8], [-10.43, 8.11, 8.03], [-11.76, 0.98, 8.12], [-0.03, 3.16, 8.43], [-6.91, 5.3, 9.02], [-8.11, 9.02, 9.21], [-9.02, 6.37, 9.53], [-7.5, 0.93, 9.56], [-11.72, 9.98, 9.81], [-8.6, 3.61, 9.87], [-10.69, 1.84, 10.14], [-12.16, 7.28, 10.19], [-11.25, 4.6, 10.48], [-10.03, 8.32, 10.52], [-9.33, 10.5, 11.05], [-8.6, 1.8, 11.49], [-7.4, 5.45, 11.52], [-6.45, 2.81, 11.86], [-8.01, 8.25, 11.87], [-10.03, 6.46, 12.14], [-6.92, 0.15, 12.21], [-11.12, 9.22, 12.5], [-9.55, 3.78, 12.54], [-10.55, 1.18, 12.87], [-11.68, 4.78, 12.9], [-12.39, 6.97, 13.39], [-6.95, 9.16, 13.77], [-8.21, 2.06, 13.93], [-9.1, 10.22, 14.17], [-7.58, 4.73, 14.35], [-11.63, 2.99, 14.6], [-8.7, 7.51, 14.52], [-10.48, 5.56, 14.81], [-12.19, 0.28, 14.89], [-11.24, 8.6, 15.19], [-10.08, 1.3, 15.34], [-9.01, 3.32, 16.5], [-8.61, 5.69, 16.29], [-7.36, 9.27, 16.06], [-6.44, 6.73, 16.23], [-7.91, 1.05, 16.31], [-9.85, 10.13, 16.86], [-6.92, 4.52, 17.59], [-11.32, 2.34, 17.3], [-9.81, 7.45, 17.23], [-10.83, 5.03, 17.49], [-11.78, 8.51, 17.65], [-12.05, 10.8, 18.0], [-7.3, 2.26, 18.22], [-11.47, 5.04, 31.51], [-11.47, 7.92, 31.51], [-9.4, 6.48, 31.14], [-9.4, 9.2, 29.49], [-11.47, 6.48, 29.34], [-9.4, 6.48, 27.86], [-11.47, 7.85, 27.09], [-11.47, 5.11, 27.09], [-9.4, 9.2, 26.35], [-9.4, 6.48, 24.78], [-11.47, 9.2, 24.78], [-9.42, 3.76, 23.19], [-11.49, 5.15, 22.51], [-11.51, 7.84, 22.4], [-9.53, 6.46, 21.63], [-9.26, 3.84, 19.92], [-11.41, 6.67, 19.55], [-7.59, 7.68, 18.29], [-11.47, 10.48, 31.51], [-11.47, 2.48, 31.51], [-9.4, 1.04, 31.14], [-9.4, 3.76, 29.49], [-11.47, 1.04, 29.34], [-9.4, 1.04, 27.86], [-11.47, 2.42, 27.09], [-11.47, 10.55, 27.09], [-9.4, 3.76, 26.35], [-9.4, 1.04, 24.78], [-11.47, 3.76, 24.78], [-9.43, 9.19, 23.24], [-11.49, 10.55, 22.44], [-11.46, 2.44, 22.47], [-9.45, 1.09, 21.71], [-9.58, 9.19, 20.09], [-11.44, 1.23, 20.14], [-9.36, 1.07, 18.67], [-3.19, 5.04, 31.51], [-3.19, 7.92, 31.51], [-1.12, 6.48, 31.14], [-1.11, 9.2, 29.49], [-3.18, 6.48, 29.34], [-1.11, 6.48, 27.86], [-3.18, 7.85, 27.09], [-3.18, 5.11, 27.09], [-1.11, 9.2, 26.35], [-1.11, 6.48, 24.78], [-3.18, 9.2, 24.78], [-1.1, 3.75, 23.25], [-3.15, 5.11, 22.47], [-3.15, 7.8, 22.47], [-1.06, 6.49, 21.59], [-1.0, 3.81, 20.1], [-3.2, 6.42, 20.12], [-1.28, 6.52, 18.4], [-3.19, 10.48, 31.51], [-3.19, 2.48, 31.51], [-1.12, 1.04, 31.14], [-1.11, 3.76, 29.49], [-3.18, 1.04, 29.34], [-1.11, 1.04, 27.86], [-3.18, 2.42, 27.09], [-3.18, 10.55, 27.09], [-1.11, 3.76, 26.35], [-1.11, 1.04, 24.78], [-3.18, 3.76, 24.78], [-1.1, 9.19, 23.2], [-3.12, 10.55, 22.46], [-3.16, 2.41, 22.48], [-1.05, 1.06, 21.65], [-1.26, 9.18, 19.95], [-2.99, 1.01, 20.14], [-3.19, 2.4, 18.11], [-7.33, 5.04, 31.51], [-7.33, 7.92, 31.51], [-5.26, 6.48, 31.14], [-5.25, 9.2, 29.49], [-7.33, 6.48, 29.34], [-5.26, 6.48, 27.86], [-7.33, 7.85, 27.09], [-7.33, 5.11, 27.09], [-5.25, 9.2, 26.35], [-5.25, 6.48, 24.78], [-7.33, 9.2, 24.78], [-5.24, 3.76, 23.27], [-7.36, 5.11, 22.53], [-7.36, 7.85, 22.52], [-5.25, 6.42, 21.74], [-5.29, 3.73, 20.17], [-7.4, 6.42, 20.36], [-5.43, 6.45, 18.73], [-7.33, 10.48, 31.51], [-7.33, 2.48, 31.51], [-5.26, 1.04, 31.14], [-5.25, 3.76, 29.49], [-7.33, 1.04, 29.34], [-5.26, 1.04, 27.86], [-7.33, 2.42, 27.09], [-7.33, 10.55, 27.09], [-5.25, 3.76, 26.35], [-5.25, 1.04, 24.78], [-7.33, 3.76, 24.78], [-5.24, 9.21, 23.26], [-7.36, 10.53, 22.48], [-7.32, 2.38, 22.56], [-5.18, 0.98, 21.74], [-5.19, 9.06, 20.22], [-7.35, 1.07, 20.36], [-5.18, 0.96, 19.03]], "relaxed_positions_A": [[-1.37, 1.32, 6.89], [-0.07, 9.79, 7.19], [-2.22, 4.66, 7.32], [-3.75, 2.51, 7.5], [-0.73, 7.22, 7.58], [-4.76, 5.44, 7.89], [-3.48, 10.71, 7.8], [-4.21, 8.11, 8.03], [-5.54, 0.98, 8.12], [-6.24, 3.16, 8.43], [-0.69, 5.3, 9.02], [-1.89, 9.02, 9.21], [-2.8, 6.37, 9.53], [-1.29, 0.93, 9.56], [-5.5, 9.98, 9.81], [-2.39, 3.61, 9.87], [-4.48, 1.84, 10.14], [-5.94, 7.28, 10.19], [-5.03, 4.6, 10.48], [-3.82, 8.32, 10.52], [-3.12, 10.5, 11.05], [-2.38, 1.8, 11.49], [-1.18, 5.45, 11.52], [-0.24, 2.81, 11.86], [-1.8, 8.25, 11.87], [-3.81, 6.46, 12.14], [-0.71, 0.15, 12.21], [-4.9, 9.22, 12.5], [-3.34, 3.78, 12.54], [-4.27, 1.16, 12.83], [-5.49, 4.82, 12.84], [-6.23, 6.97, 13.38], [-0.73, 9.17, 13.85], [-1.9, 1.98, 13.92], [-2.84, 10.24, 14.29], [-1.3, 4.73, 14.21], [-5.51, 3.0, 14.37], [-2.42, 7.56, 14.55], [-4.37, 5.74, 14.81], [-5.88, 0.24, 14.78], [-4.91, 8.55, 15.16], [-3.84, 1.35, 15.33], [-3.19, 3.56, 15.65], [-2.36, 5.74, 16.12], [-1.21, 9.27, 16.43], [-0.17, 6.65, 16.22], [-1.7, 1.14, 16.51], [-3.96, 10.43, 17.02], [-0.89, 4.02, 16.97], [-5.43, 2.33, 16.91], [-3.41, 7.66, 17.38], [-3.57, 4.95, 17.95], [-5.53, 8.73, 17.51], [-7.16, 10.5, 18.3], [-0.88, 1.87, 18.62], [-7.58, 1.32, 6.89], [-6.28, 9.79, 7.19], [-8.44, 4.66, 7.32], [-9.96, 2.51, 7.5], [-6.95, 7.22, 7.58], [-10.98, 5.44, 7.89], [-9.7, 10.71, 7.8], [-10.43, 8.11, 8.03], [-11.76, 0.98, 8.12], [-0.03, 3.16, 8.43], [-6.91, 5.3, 9.02], [-8.11, 9.02, 9.21], [-9.02, 6.37, 9.53], [-7.5, 0.93, 9.56], [-11.72, 9.98, 9.81], [-8.6, 3.61, 9.87], [-10.69, 1.84, 10.14], [-12.16, 7.28, 10.19], [-11.25, 4.6, 10.48], [-10.03, 8.32, 10.52], [-9.33, 10.5, 11.05], [-8.6, 1.8, 11.49], [-7.4, 5.45, 11.52], [-6.45, 2.81, 11.86], [-8.01, 8.25, 11.87], [-10.03, 6.46, 12.14], [-6.92, 0.15, 12.21], [-11.12, 9.22, 12.5], [-9.55, 3.78, 12.54], [-10.54, 1.18, 12.88], [-11.69, 4.78, 12.9], [-12.38, 6.97, 13.43], [-6.93, 9.16, 13.77], [-8.2, 2.06, 13.94], [-9.09, 10.22, 14.2], [-7.62, 4.74, 14.31], [-11.65, 3.0, 14.64], [-8.7, 7.52, 14.57], [-10.5, 5.57, 14.85], [-12.18, 0.26, 14.89], [-11.23, 8.57, 15.23], [-10.07, 1.3, 15.37], [-9.0, 3.32, 16.54], [-8.61, 5.69, 16.28], [-7.33, 9.26, 16.09], [-6.43, 6.72, 16.27], [-7.9, 1.05, 16.3], [-9.82, 10.07, 16.89], [-6.96, 4.55, 17.67], [-11.32, 2.37, 17.35], [-9.78, 7.39, 17.38], [-10.84, 5.02, 17.53], [-11.78, 8.49, 17.7], [-12.02, 10.81, 17.99], [-7.29, 2.27, 18.23], [-11.48, 5.03, 31.67], [-11.48, 7.9, 31.66], [-9.41, 6.46, 31.3], [-9.4, 9.18, 29.65], [-11.47, 6.47, 29.49], [-9.4, 6.46, 28.02], [-11.47, 7.84, 27.25], [-11.47, 5.1, 27.24], [-9.4, 9.19, 26.5], [-9.4, 6.47, 24.94], [-11.47, 9.19, 24.94], [-9.42, 3.75, 23.27], [-11.48, 5.16, 22.59], [-11.5, 7.84, 22.49], [-9.51, 6.48, 21.72], [-9.28, 3.84, 20.0], [-11.44, 6.71, 19.64], [-7.57, 7.79, 18.36], [-11.48, 10.46, 31.67], [-11.48, 2.47, 31.66], [-9.41, 1.03, 31.3], [-9.4, 3.75, 29.65], [-11.47, 1.03, 29.49], [-9.4, 1.03, 28.02], [-11.47, 2.4, 27.25], [-11.47, 10.53, 27.24], [-9.4, 3.75, 26.5], [-9.4, 1.03, 24.94], [-11.47, 3.75, 24.94], [-9.44, 9.18, 23.33], [-11.49, 10.54, 22.51], [-11.47, 2.45, 22.53], [-9.44, 1.11, 21.81], [-9.58, 9.25, 20.17], [-11.46, 1.17, 20.19], [-9.37, 1.09, 18.61], [-3.19, 5.03, 31.67], [-3.19, 7.9, 31.66], [-1.12, 6.46, 31.3], [-1.11, 9.18, 29.65], [-3.19, 6.47, 29.49], [-1.11, 6.46, 28.02], [-3.19, 7.84, 27.25], [-3.19, 5.1, 27.24], [-1.11, 9.19, 26.5], [-1.11, 6.47, 24.94], [-3.18, 9.19, 24.94], [-1.1, 3.75, 23.33], [-3.15, 5.12, 22.56], [-3.15, 7.81, 22.57], [-1.07, 6.52, 21.72], [-1.01, 3.81, 20.18], [-3.18, 6.43, 20.18], [-1.28, 6.54, 18.44], [-3.19, 10.46, 31.67], [-3.19, 2.47, 31.66], [-1.12, 1.03, 31.3], [-1.11, 3.75, 29.65], [-3.19, 1.03, 29.49], [-1.11, 1.03, 28.02], [-3.19, 2.4, 27.25], [-3.19, 10.53, 27.24], [-1.11, 3.75, 26.5], [-1.11, 1.03, 24.94], [-3.18, 3.75, 24.94], [-1.1, 9.18, 23.3], [-3.13, 10.54, 22.54], [-3.16, 2.41, 22.59], [-1.07, 1.07, 21.77], [-1.24, 9.23, 20.01], [-3.01, 1.07, 20.24], [-3.19, 2.4, 18.14], [-7.33, 5.03, 31.67], [-7.33, 7.9, 31.66], [-5.26, 6.46, 31.3], [-5.26, 9.18, 29.65], [-7.33, 6.47, 29.49], [-5.26, 6.46, 28.02], [-7.33, 7.84, 27.25], [-7.33, 5.1, 27.24], [-5.26, 9.19, 26.5], [-5.26, 6.47, 24.94], [-7.33, 9.19, 24.94], [-5.24, 3.76, 23.36], [-7.36, 5.11, 22.6], [-7.35, 7.85, 22.6], [-5.24, 6.45, 21.84], [-5.3, 3.75, 20.25], [-7.38, 6.44, 20.4], [-5.42, 6.48, 18.76], [-7.33, 10.46, 31.67], [-7.33, 2.47, 31.66], [-5.26, 1.03, 31.3], [-5.26, 3.75, 29.65], [-7.33, 1.03, 29.49], [-5.26, 1.03, 28.02], [-7.33, 2.4, 27.25], [-7.33, 10.53, 27.24], [-5.26, 3.75, 26.5], [-5.26, 1.03, 24.94], [-7.33, 3.75, 24.94], [-5.23, 9.19, 23.35], [-7.36, 10.54, 22.55], [-7.32, 2.38, 22.65], [-5.19, 1.0, 21.81], [-5.16, 9.09, 20.29], [-7.36, 1.1, 20.39], [-5.18, 0.99, 19.04]], "largest_force_eV_per_A": 0.033}, "notes_on_the_results": {"warnings": ["The joined cell has rearranged, moving an atom of Zn in LaZn₅ by 2.5 Å, and another search could end elsewhere.", "Alone, the slab of Co₂Al₉ has rearranged, moving an atom of Co by 2.3 Å. Its bare levels are that slab's, and the work is measured against it.", "Alone, the slab of LaZn₅ has rearranged, moving an atom of Zn by 2.7 Å. Its bare levels are that slab's, and the work is measured against it.", "The method joins the film to the table's slab again only where under 0.5 J/m² of work is left, so this joined cell is the search's own, and may not be the lowest. A lower one would have a higher work, and could have another line-up and dipole.", "The comparison with measurements had each search's own bare slabs and joined cell, so it doesn't test a work that is found this way."]}, "run_times": ["structure search with the learned potential PET-MAD and D3 (218 atoms): 563 s on 16 vCPUs (Intel Xeon).", "r²SCAN+rVV10 relaxation of a slab in our DFT code, 7 runs (108 to 218 atoms): 212 to 1,305 s each on 16 vCPUs (Intel Xeon).", "r²SCAN+rVV10 single point of a slab in our DFT code, 3 runs (218 atoms): 279 to 382 s each on 60 vCPUs (AMD EPYC, Intel Xeon).", "r²SCAN+rVV10 single point of a slab in our DFT code, 4 runs (108 to 110 atoms): 146 to 467 s each on 16 vCPUs (Intel Xeon).", "r²SCAN+rVV10 single point of the table's slab in our DFT code (110 atoms): 132 s on 16 vCPUs (AMD EPYC)."]}